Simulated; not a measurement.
{"formula": "BaNi2As2", "space_group": "I4/mmm", "property": "optical response and colour of a metal", "method": {"name": "r²SCAN", "program": "dft", "known_error": "In our tests on 21 metals, its reflectance near 633 nm missed the measured one by 4 percentage points in the median, but by 19 to 28 in copper, TiN and AuAl₂, and in an earlier test by 38 in VN."}, "notes": ["The spectrum is that of independent particles, without local fields or spin–orbit coupling. The free electrons' damping isn't calculated, but taken as 0.1 eV. The transitions between bands are smeared by 0.1 eV, and their lifetimes, which would smooth peaks and dips, are left out.", "A reflectance is a flat surface's at normal incidence, and the colour is that of its mirror reflection in daylight. They and ε are means over polarisations. The film is free-standing and has that mean ε, and the sunlight is AM1.5G. The sphere is far smaller than the wavelength, and a value for a range is a mean over photon energy.", "The lowest plasmon is taken as the first energy at which ε₁ rises through zero with an ε₂ under 2, or under 5 if that zero is sharp. The strongest peak of energy loss can lie far higher. Over 8 eV ε₁ often grazes zero, so the plasmon can be many eV wide, and another zero could have counted. Its energy hasn't been tested against measurement."], "values": {"unscreened_plasma_energy_of_free_electrons_eV": 4.56, "least_unscreened_plasma_energy_over_polarisations_eV": 2.79, "polarisation_of_plasmon_and_onset": "across c", "lowest_plasmon_eV": 12.85, "interband_onset_eV": null, "reflectance_percent": {"450 nm": 30, "550 nm": 33, "633 nm": 40, "650 nm": 42}, "permittivity_at_633_nm": {"ε1": 0.62, "ε2": 8.6}, "interband_ε2": {"0.5 eV": 42, "0.75 eV": 22, "1 eV": 12, "1.25 eV": 8.0, "1.5 eV": 8.4, "2 eV": 8.4, "3 eV": 4.6, "5 eV": 7.4}, "colour_CIELAB": {"L*": 65, "a*": 3, "b*": 6, "C*": 7}, "sunlight_absorbed_by_an_opaque_piece_percent": 48, "daylight_through_a_10_nm_film_percent": 48, "width_of_hyperbolic_range_eV": 0.0, "absorption_of_a_small_sphere_in_water_um2_per_um3": {"400 to 700 nm": 24, "700 to 1350 nm": 13}, "mean_interband_ε2_from_800_to_2500_nm": 16}, "measured": ["The measured plasma energy is about 4.33 eV, in the basal plane, from the sum rule up to 7,500 cm⁻¹, at 300 K, by optical reflectance, on a single crystal (Chen et al., arXiv:0905.0841, 2009).", "Measured: plasma energy 4.67 eV (single crystal, in the basal plane, 300 K, reflectance)."], "structure": {"cell": {"a": 4.089, "c": 12}, "sites": [["Ba", "2a", 0, 0, 0], ["Ni", "4d", 0, 0.5, 0.25], ["As", "4e", 0, 0, 0.3444]], "relaxed_in": "r²SCAN", "starting_structure": "a calculated one from the Materials Project"}, "ground_state": {"method": "r²SCAN", "program": "dft", "energy_above_hull_meV_per_atom": 0, "magnetic_order": "none"}, "notes_on_the_results": {"notes": ["The free electrons' plasma energy is 4.56 eV (5.2 across c and 2.8 along c). The plasmon is given for light polarised across c, where the crystal conducts best. That polarisation's ε₁ first rises through zero at 1.67 eV, but with an ε₂ of 7.1 that is too damped to count as a plasmon. The lowest zero that is sharp, or has little loss, is the plasmon at 12.85 eV.", "Up to 8 eV, the mean ε₂ of the transitions between bands has local peaks of 8.3 at 2.0 eV, 8.3 at 4.3 eV and 7.4 at 7.6 eV. For light polarised across c, the ε₂ of the transitions between bands is already over 1 at 0.3 eV, the lowest energy that is looked at, so no onset is given. A clear window, in which it stays under 1 just above the plasmon, is looked for only where the plasmon lies under 5 eV.", "At 633 nm, by axis, ε is 1.5 + 12i across c and −1.2 + 2.6i along c. Depending on the polarisation, it reflects 42% across c and 36% along c, a contrast of 6 points.", "Between 0.5 and 5 eV, a small sphere of it in water absorbs with its most prominent peak at 1.84 eV, where its cross-section for each volume is 32 μm² per μm³ and ε is −3.0 + 2.9i for the polarisation that absorbs most. By 5 eV that cross-section has risen further, to 56. The sphere's plasmon needs ε₁ near −3.5 and a small ε₂.", "From 6.21 eV to 6.89 eV, ε₁ is negative for one polarisation and positive for another, and that is the widest of several such stretches. But to count as hyperbolic it has to be larger in size than ε₂ in both, and no such range is 0.05 eV wide. Within that stretch it comes nearest at 6.68 eV, where ε is 3.2 + 5.1i across c and −0.79 + 4.8i along c.", "The remaining notes are on the crystal's structure and ground state.", "The crystal's relaxation began in space group C2/m with 5 atoms in the primitive cell, and ended within 0.03 Å of the higher symmetry of space group I4/mmm."]}, "run_times": {"this_property": ["r²SCAN single point with independent-particle optics (5 atoms, 576 k-points, 45 empty bands): 4.9 min on 4 vCPUs (AMD EPYC)."]}}